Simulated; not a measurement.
{"formula": "Ca2Pd4Al3", "space_group": "Cmce", "property": "orbital make-up of the electronic states", "method": {"name": "r²SCAN, with Löwdin's projections of the states", "program": "our DFT code", "known_error": "In our tests on 61 crystals, our DFT code and VASP agreed within 0.05 eV on a centre and 1 point on a share nine times in ten, but another choice of orbitals often changes a share by 10 to 60% of itself, and typically moves a centre by 0.1 eV, or by 0.3 for an early metal's d and 0.7 for a metal's p."}, "notes": ["Our DFT code projects the states on free atoms' orbitals, made orthogonal by Löwdin's method, and our own script averages over energy, so counts and shares are approximate.", "A shell's centre is the mean energy of the middle 80% of its filled states, over all its element's atoms, and its marks are the means around their 10% and 90% points. Its count includes its share of the bonds, so a formally empty shell has one too.", "Energies are from the Fermi level, and states are counted down to −12 eV, or −17 for Al 3p. A shell may have gaps between its marks, so its centre is a mean and needn't be a level. Weight in a distant band can pull a mark far out, and the centre too.", "Densities of states are of both spins, and are converged to about 5%, except beside narrow peaks and in dips. Those at the Fermi level are averaged over about 0.1 eV, so beside a steep edge they take in its tail.", "The rest of the states lies in shells that aren't named, such as most elements' outer s, or in no orbital, as between the atoms. Most metals' empty p shells aren't projected on, so their neighbours' counts and shares take in part of that weight.", "The empty d shell of Ca is projected on for the shares, and not for the counts.", "The d shell of Ca is wide enough to take in part of the neighbours' states, so its weight at the Fermi level can be too high."], "structure": {"cell": {"a": 5.67, "b": 15.255, "c": 7.496}, "sites": [["Ca", "8f", 0, 0.1059, 0.4123], ["Pd", "8e", 0.25, 0.4361, 0.25], ["Pd", "8f", 0, 0.1823, 0.019], ["Al", "4a", 0, 0, 0], ["Al", "8e", 0.25, 0.2711, 0.25]], "relaxed_in": "r²SCAN", "starting_structure": "a calculated one from the Alexandria database"}, "values": {"filled_shells": {"Pd 4d": {"electrons_per_atom": 9.4, "centre_eV": -3.55, "lower_mark_eV": -4.8, "upper_mark_eV": -2.3}, "Al 3p": {"electrons_per_atom": 2.3, "centre_eV": -2.99, "lower_mark_eV": -5.9, "upper_mark_eV": -0.5}}, "states_at_the_fermi_level_per_eV_per_atom": 0.39, "mean_states_per_eV_per_atom_in_ranges_from_the_fermi_level": {"−1.5 to 0 eV": 0.35, "−0.3 to 0 eV": 0.36, "0 to 0.3 eV": 0.39, "0 to 1.5 eV": 0.41}, "shares_at_the_fermi_level_percent": {"Al 3p": 41, "Pd 4d": 19, "Ca 3d": 18, "the rest": 22}, "states_at_the_fermi_level_per_eV_per_atom_of_its_element": {"Ca 3d": 0.31, "Pd 4d": 0.17, "Al 3p": 0.49}}, "ground_state": {"method": "r²SCAN", "program": "our DFT code", "energy_above_hull_meV_per_atom": 10, "magnetic_order": "none"}, "notes_on_the_results": {"notes": ["Within 1.5 eV of the Fermi level the density of states, per eV and atom and averaged over about 0.1 eV, is highest (0.45) at +1.40 eV. Within 1.5 eV of the Fermi level it is lowest (0.28) at −0.80 eV."]}, "run_times": {"this_property": ["Our DFT code, r²SCAN single point with density of states, 2 runs (18 atoms, 245 k-points, 1,521-point k-mesh for the density of states): 46 to 87 s each on 16 vCPUs.", "Of these, the runs added for the analysis of the shells (methods run: r²SCAN) used 12 vCPU-minutes.", "Of these, the runs added for the analysis of the Fermi level (methods run: r²SCAN) used 23 vCPU-minutes.", "A calculation may also rest on runs that weren't added for it."]}}